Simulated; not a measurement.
{"formula": "Cs2Ac2PaS6", "space_group": "C2/m", "property": "magnetic ground state among collinear orders", "method": {"name": "r²SCAN+rVV10", "program": "dft", "known_error": "On compounds of Ce, Yb and the actinides in our tests, it told rightly whether a magnet has a net moment or is an antiferromagnet in 29 of 41, and gave moments to 30 of 43 that have no magnetic order."}, "notes": ["The moments are spins alone, and a site's is that within a sphere whose radius is about 0.4 of its atom's shortest bond.", "The values with spin–orbit coupling rest on a further run, with no atom moved and the spins started along c. All the others leave it out.", "Few compounds of Pa have been made, so a missing competing phase is likelier than usual.", "A partly filled 5f shell has several states in r²SCAN, and a calculation can end in one that is up to 0.1 eV per atom above the lowest, with another gap and another ranking of the magnetic orders.", "The moments on protactinium are the spins alone, without the orbital moment, which opposes the spin and is usually as large or larger. The real moments on protactinium, and their order, may be quite different, or they may vanish.", "r²SCAN puts the filled 5f levels of protactinium too high and the empty ones too low, so the real gap may be much wider than r²SCAN's.", "With spin–orbit coupling a gap in r²SCAN+rVV10 is usually too narrow, so it needn't be nearer the real one than the gap without."], "caution": "Some of these results are doubtful; see the notes after them.", "structure": {"cell": {"a": 7.528, "b": 12.892, "c": 8.509, "beta": 107.23}, "sites": [["Cs", "4g", 0, 0.1706, 0], ["Ac", "4h", 0, 0.3347, 0.5], ["Pa", "2c", 0, 0, 0.5], ["S", "4i", 0.2434, 0, 0.3146], ["S", "8j", 0.2165, 0.1566, 0.6842]], "relaxed_in": "r²SCAN+rVV10", "starting_structure": "a calculated one from the Alexandria database"}, "values": {"magnetic_order": "ferromagnetic", "kind_of_order_is_decided_in_this_method": false, "net_moment_μB_per_formula_unit": 1.0, "magnetisation_T": 0.03, "site_moments_μB": {"Pa": 0.91}, "with_spin_orbit": {"sizes_of_spin_moments_μB": {"Pa": 0.83}, "net_spin_moment_μB_per_formula_unit": 0.93}, "without_it_on_the_same_k_points": {"sizes_of_spin_moments_μB": {"Pa": 0.91}, "net_spin_moment_μB_per_formula_unit": 1.0}, "list_of_orders": [{"order": "parallel spins", "energy_meV_per_magnetic_atom": 0}, {"order": "spins opposed in none of the Pa–Pa pairs at 7.46 Å and all at 8.51 Å", "energy_meV_per_magnetic_atom": 0.0}, {"order": "spins opposed in half of the Pa–Pa pairs at 7.46 Å and none at 8.51 Å", "energy_meV_per_magnetic_atom": 1.3}, {"order": "spins opposed in half of the Pa–Pa pairs at 7.46 Å and all at 8.51 Å", "energy_meV_per_magnetic_atom": 1.3}, {"order": "spins opposed in all of the Pa–Pa pairs at 7.46 Å and none at 8.51 Å", "energy_meV_per_magnetic_atom": 1.4}]}, "ground_state": {"method": "r²SCAN+rVV10", "program": "dft", "energy_above_hull_meV_per_atom": 53}, "notes_on_the_results": {"notes": ["By their coarse meshes of k-points, the list's energies can be several meV off.", "The magnetic order is undecided, since the lowest states are too close to rank with confidence. One of them has opposed spins and no net moment, and the values are for another. The spins lie 7.5 Å or more apart and hardly couple, so they would be paramagnetic at all but the lowest temperatures.", "This is the lowest state found from seven collinear starts. The list's distances and energies, per Pa, are from rougher runs with fewer k-points, on the structure relaxed from parallel spins. With the full k-points, and relaxed only where that promised a gain, the best other state lies within 0.1 meV per Pa of it. The list leaves out further states, from +1.5 up."]}}